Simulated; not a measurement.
{"film": "amorphous In–Ga oxide (In:Ga = 1:5)", "defect": "one H in an oxygen vacancy", "method": "Plane-wave PAW DFT in VASP 6.6.1, with the potentials In_d, Ga_d_GW, Zn, O and H, at 450 eV, in a periodic amorphous cell of about 72 metal atoms, made self-consistent at the one k-point (¼, ¼, ¼). Each run begins with a rough one in PBEsol, which in a charged cell gives a BRMIX warning, as it starts from neutral atoms. Every run is a single point at a structure that r²SCAN relaxed in our DFT code, in a cell that a learned potential had quenched. A defect's structure is a minimum from a search about one site. It needn't be the lowest there, nor its charge the stable one. The cell has one defect for about 100 O, and a uniform background cancels any charge. Its O are matched to the perfect film's by the least movement, which also names any vacant site, and a distance from the defect is from the nearest of that site and its H. r²SCAN and LAK are meta-GGAs, and HSE06 is a screened hybrid. A quadrupole coupling, as NMR sees it, is C_Q = eQV_zz/h, where V_zz is the largest principal value in size of the electric field gradient at the nucleus, with the atoms at rest and no spin. η is that tensor's asymmetry, from 0 to 1, and near 1 the sign of C_Q means little. Q is 2.85783 for ²H, −25.58 for ¹⁷O, 772 for ¹¹⁵In, 107 for ⁷¹Ga and 122 for ⁶⁷Zn, in mb (Pyykkö, Mol. Phys. 116, 1328, 2018), the last good to 8%. The cores are frozen, so their polarisation is left out. The atoms described are any H, any hydroxyl's O, the nearest metal to any H on metal and, where electrons are trapped, the nearby metal or pair of metals whose spheres gain most s electrons in r²SCAN. Beside an H, those must also match the metals that hold the electrons in our DFT code. If that leaves no O or no metal, the most changed one is added, which is that within 4 Å whose 1s level the defect moves most, up or down. In, Ga and Zn count as bonded to O within 2.65, 2.35 and 2.5 Å, and to H within 2.45, 2.2 and 2.25, and H to O within 1.3. Sites with no such form, which can be most of them, give no value. Two sites that lead to one form count once, and a quantity is over those that have it in all its methods.", "film's_making": "The film is modelled by 8 cubic, periodic and stoichiometric cells of 180 atoms, with no surface and no hydrogen of their own. A learned potential cooled each from a melt, at 10 K/ps from 1,900 to 700 K, at no pressure. r²SCAN relaxed the cells to zero pressure, though a cube keeps a shear stress of about 1 GPa, and aged them: it put a vacancy (neutral, and +2) or a proton at each O, or a hydride beside each metal atom, relaxed, undid that and relaxed again, and kept any form that was over 0.04 eV lower with no O–O or metal–metal bond. A wider search can still find lower ones. A sputtered or ALD film isn't made so, and its structure may differ.", "known_errors": "Against PySCF's r²SCAN with all electrons in 11 small molecules, the gradients at In, Ga and Zn were on average 10 to 12% too small with the usual potentials, and 2 to 4% with semicore ones, which free the next s and p shells. With either they were about 4% too small at O, and 3% too large at H. In four cells of amorphous InGaZnO₄, semicore potentials raised In's by 10%, Ga's by 9% and Zn's by 4%. No value here is corrected for that. In five defects' cells with the usual potentials, a cutoff of 600 eV or four k-points moved an element's in r²SCAN by under 1% on average. No larger cell was tried, and no second code has repeated a film.", "lab_check": "Against seven measured couplings of Zn, Ga and O in crystalline oxides and hydroxides, r²SCAN's median miss was 20%, which misses our bar of 15%, LAK's 20% and HSE06's 18%. r²SCAN's were 20 to 26% too small at three Ga, 43% at the one Zn, and up to 17% too large at three O. With semicore potentials, which we tried afterwards, its median miss was 18%. We found none at In or H, or in a film.", "summary_of": "Quadrupole couplings", "density_g/cm³": 5.5, "cells": 8, "the size of ²H's C_Q at an H on metal at charge +1, in MHz": {"values": 24, "how_many_of_those_are_of_a_form_that": {"leaves a lasting rearrangement of the film": 8, "relaxes to another structure in HSE06": 2, "lies over another that a wider search found at its site": 1}, "mean": {"r²SCAN": 0.075, "LAK": 0.078, "HSE06": 0.076}, "standard_deviation": {"r²SCAN": 0.013, "LAK": 0.013, "HSE06": 0.013}, "least": {"r²SCAN": 0.041, "LAK": 0.043, "HSE06": 0.042}, "most": {"r²SCAN": 0.1, "LAK": 0.103, "HSE06": 0.104}, "mean_by_the_atom's_neighbours,_or_for_a_hydroxyl's_H_by_its_O's": {"Ga (5 values)": {"r²SCAN": 0.074, "LAK": 0.078, "HSE06": 0.075}, "Ga2 (13 values)": {"r²SCAN": 0.076, "LAK": 0.079, "HSE06": 0.079}, "InGa (6 values)": {"r²SCAN": 0.071, "LAK": 0.074, "HSE06": 0.073}}}, "the size of ²H's C_Q at an H on metal at charge −1 (with two electrons trapped on metals), in MHz": {"values": 29, "how_many_of_those_are_of_a_form_that": {"lies over another that a wider search found at its site": 15, "is of a sort that in HSE06 is almost never as stable as charge +1, except in Ga-rich films with no In": 29, "leaves a lasting rearrangement of the film": 4, "is shallow in r²SCAN, and may ionise in a larger cell": 4, "relaxes to another structure in HSE06": 1}, "mean": {"r²SCAN": 0.075, "LAK": 0.078, "HSE06": 0.077}, "standard_deviation": {"r²SCAN": 0.018, "LAK": 0.019, "HSE06": 0.019}, "least": {"r²SCAN": 0.036, "LAK": 0.038, "HSE06": 0.037}, "most": {"r²SCAN": 0.112, "LAK": 0.116, "HSE06": 0.116}, "mean_by_the_atom's_neighbours,_or_for_a_hydroxyl's_H_by_its_O's": {"Ga (6 values)": {"r²SCAN": 0.077, "LAK": 0.08, "HSE06": 0.078}, "Ga2 (13 values)": {"r²SCAN": 0.082, "LAK": 0.085, "HSE06": 0.084}, "InGa (8 values)": {"r²SCAN": 0.071, "LAK": 0.075, "HSE06": 0.073}}}, "the size of ¹¹⁵In's C_Q at a metal with a share of the trapped electrons at charge −1 (with two electrons trapped on metals), in MHz": {"values": 13, "how_many_of_those_are_of_a_form_that": {"lies over another that a wider search found at its site": 7, "is of a sort that in HSE06 is almost never as stable as charge +1, except in Ga-rich films with no In": 13, "leaves a lasting rearrangement of the film": 2, "is shallow in r²SCAN, and may ionise in a larger cell": 1}, "mean": {"r²SCAN": 313, "LAK": 322, "HSE06": 333}, "standard_deviation": {"r²SCAN": 84, "LAK": 82, "HSE06": 87}, "least": {"r²SCAN": 112, "LAK": 128, "HSE06": 125}, "most": {"r²SCAN": 459, "LAK": 469, "HSE06": 483}}, "the size of ¹⁷O's C_Q at the most changed O within 4 Å at charge +1, in MHz": {"values": 24, "how_many_of_those_are_of_a_form_that": {"leaves a lasting rearrangement of the film": 8, "relaxes to another structure in HSE06": 2, "lies over another that a wider search found at its site": 1}, "mean": {"r²SCAN": 5.27, "LAK": 4.96, "HSE06": 5.44}, "standard_deviation": {"r²SCAN": 1.28, "LAK": 1.19, "HSE06": 1.3}, "least": {"r²SCAN": 1.78, "LAK": 1.72, "HSE06": 1.82}, "most": {"r²SCAN": 6.83, "LAK": 6.46, "HSE06": 7.02}, "mean_by_the_atom's_neighbours,_or_for_a_hydroxyl's_H_by_its_O's": {"Ga3 (11 values)": {"r²SCAN": 5.48, "LAK": 5.14, "HSE06": 5.66}, "InGa2 (10 values)": {"r²SCAN": 5.77, "LAK": 5.44, "HSE06": 5.96}}}, "the size of ¹⁷O's C_Q at the most changed O within 4 Å at charge −1 (with two electrons trapped on metals), in MHz": {"values": 29, "how_many_of_those_are_of_a_form_that": {"lies over another that a wider search found at its site": 15, "is of a sort that in HSE06 is almost never as stable as charge +1, except in Ga-rich films with no In": 29, "leaves a lasting rearrangement of the film": 4, "is shallow in r²SCAN, and may ionise in a larger cell": 4, "relaxes to another structure in HSE06": 1}, "mean": {"r²SCAN": 4.85, "LAK": 4.57, "HSE06": 5.01}, "standard_deviation": {"r²SCAN": 1.05, "LAK": 1.0, "HSE06": 1.07}, "least": {"r²SCAN": 2.75, "LAK": 2.63, "HSE06": 2.78}, "most": {"r²SCAN": 6.55, "LAK": 6.23, "HSE06": 6.72}, "mean_by_the_atom's_neighbours,_or_for_a_hydroxyl's_H_by_its_O's": {"Ga3 (12 values)": {"r²SCAN": 5.31, "LAK": 4.99, "HSE06": 5.48}, "InGa2 (10 values)": {"r²SCAN": 4.97, "LAK": 4.68, "HSE06": 5.15}}}, "the size of ⁷¹Ga's C_Q at a metal with a share of the trapped electrons at charge −1 (with two electrons trapped on metals), in MHz": {"values": 42, "how_many_of_those_are_of_a_form_that": {"lies over another that a wider search found at its site": 21, "is of a sort that in HSE06 is almost never as stable as charge +1, except in Ga-rich films with no In": 42, "leaves a lasting rearrangement of the film": 6, "is shallow in r²SCAN, and may ionise in a larger cell": 6, "relaxes to another structure in HSE06": 2}, "mean": {"r²SCAN": 21.9, "LAK": 23.1, "HSE06": 22.9}, "standard_deviation": {"r²SCAN": 6.4, "LAK": 6.6, "HSE06": 6.6}, "least": {"r²SCAN": 6.2, "LAK": 6.3, "HSE06": 6.4}, "most": {"r²SCAN": 41.8, "LAK": 43.0, "HSE06": 43.9}, "mean_by_the_atom's_neighbours,_or_for_a_hydroxyl's_H_by_its_O's": {"3 O (25 values)": {"r²SCAN": 23.0, "LAK": 24.4, "HSE06": 23.9}, "3 O and 1 H (9 values)": {"r²SCAN": 21.6, "LAK": 22.6, "HSE06": 22.7}, "4 O (6 values)": {"r²SCAN": 17.7, "LAK": 18.2, "HSE06": 18.4}}}, "the size of ⁷¹Ga's C_Q at the nearest metal to an H on metal at charge +1, in MHz": {"values": 24, "how_many_of_those_are_of_a_form_that": {"leaves a lasting rearrangement of the film": 8, "relaxes to another structure in HSE06": 2, "lies over another that a wider search found at its site": 1}, "mean": {"r²SCAN": 18.9, "LAK": 18.9, "HSE06": 19.6}, "standard_deviation": {"r²SCAN": 7.3, "LAK": 7.3, "HSE06": 7.5}, "least": {"r²SCAN": 7.3, "LAK": 7.3, "HSE06": 7.3}, "most": {"r²SCAN": 36.4, "LAK": 36.3, "HSE06": 37.3}, "mean_by_the_atom's_neighbours,_or_for_a_hydroxyl's_H_by_its_O's": {"3 O and 1 H (16 values)": {"r²SCAN": 19.8, "LAK": 19.8, "HSE06": 20.5}, "4 O and 1 H (8 values)": {"r²SCAN": 17.2, "LAK": 17.2, "HSE06": 17.7}}}, "the size of ⁷¹Ga's C_Q at the nearest metal to an H on metal at charge −1 (with two electrons trapped on metals), in MHz": {"values": 22, "how_many_of_those_are_of_a_form_that": {"lies over another that a wider search found at its site": 11, "is of a sort that in HSE06 is almost never as stable as charge +1, except in Ga-rich films with no In": 22, "leaves a lasting rearrangement of the film": 3, "is shallow in r²SCAN, and may ionise in a larger cell": 2}, "mean": {"r²SCAN": 21.3, "LAK": 21.3, "HSE06": 21.8}, "standard_deviation": {"r²SCAN": 7.8, "LAK": 7.8, "HSE06": 8.0}, "least": {"r²SCAN": 7.9, "LAK": 7.8, "HSE06": 8.1}, "most": {"r²SCAN": 37.9, "LAK": 38.0, "HSE06": 38.9}, "mean_by_the_atom's_neighbours,_or_for_a_hydroxyl's_H_by_its_O's": {"3 O and 1 H (11 values)": {"r²SCAN": 22.0, "LAK": 21.9, "HSE06": 22.3}, "4 O and 1 H (10 values)": {"r²SCAN": 19.4, "LAK": 19.4, "HSE06": 20.0}}}}